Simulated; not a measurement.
{"formula": "Ba7LaRh3", "space_group": "R3m", "property": "relaxed structure and formation energy", "method": {"name": "r²SCAN+rVV10", "program": "dft", "known_error": "On layered crystals in our tests, it missed measured formation enthalpies by 0.08 eV per atom and volumes by 1.9% on average. Its competing phases and elements may have used any of our builds. Put on one zero, their energies agreed within 0.13 meV per atom in nine of ten, but about one magnetic run in fifty ended in another state."}, "notes": ["A learned potential took the relaxation's first steps, and DFT finished it. No distortion of lower symmetry was looked for, except any that an order of spins or orbitals brings, so the crystal may be unstable against one.", "In our tests the cohesive energies of 22 transition metals missed by 0.4 eV per atom on average, and a compound carries its elements' errors in proportion.", "The states at the Fermi level are averaged over about 0.1 eV.", "A label such as Ba1 counts that element's sites, in the structure's order.", "The formation energy is relative to bcc Ba, double hcp La and fcc Rh."], "caution": "Some of these results are doubtful; see the notes after them.", "values": {"formation_energy_eV_per_atom": -0.261, "cohesive_energy_eV_per_atom": 3.65, "band_gap_eV": 0.0, "states_at_fermi_level_per_eV_per_atom": 0.54, "unenhanced_sommerfeld_coefficient_mJ_per_K2_per_mol_of_atoms": 1.26, "density_g_per_cm3": 4.85, "volume_Å3_per_atom": 43.84, "magnetic_order": "ferrimagnetic", "kind_of_order_is_decided_in_this_method": true, "net_moment_μB_per_formula_unit": 0.16, "dimensions_of_bonding": 2, "is_polar": true, "nearest_neighbours_Å": {"La–Rh": 2.72, "Ba–Rh": 3.06}, "neighbours": {"Ba1": "3 Rh at 3.15 Å", "Ba2": "2 Rh at 3.06 Å (86° apart)", "Ba3": "2 Rh at 3.06 Å (98° apart)", "La": "3 Rh at 2.72 Å", "Rh": "1 La at 2.72 Å and 5 Ba (4 at 3.06 and 1 at 3.15 Å)"}, "shortest_distances_of_other_pairs_Å": {"Ba–La": 3.97}, "energy_above_hull_meV_per_atom": null}, "structure": {"cell": {"a": 8.807, "c": 21.536}, "sites": [["Ba", "3a", 0, 0, 0], ["Ba", "9b", 0.1635, 0.8365, 0.3258], ["Ba", "9b", 0.1691, 0.8309, 0.8194], ["La", "3a", 0, 0, 0.469], ["Rh", "9b", 0.1751, 0.8249, 0.0774]], "relaxed_in": "r²SCAN+rVV10", "before_relaxation": {"source": "a calculated one from the Alexandria database", "space_group": "Cm", "cell": {"a": 14.88, "b": 8.933, "c": 10.662, "beta": 133.83}, "sites": [["Ba", "2a", 0, 0, 0], ["Ba", "2a", 0.0611, 0, 0.6664], ["Ba", "2a", 0.4957, 0, 0.9985], ["Ba", "4b", 0.245, 0.2449, 0.5087], ["Ba", "4b", 0.3115, 0.2459, 0.1615], ["La", "2a", 0.5343, 0, 0.6639], ["Rh", "2a", 0.2944, 0, 0.3528], ["Rh", "4b", 0.0298, 0.2628, 0.8245]]}}, "notes_on_the_results": {"notes": ["The energy above the hull has no value, since the competing phases weren't searched for spins that no one atom holds, which could lower them too. Nor were the elements, so the formation energy may be too low. The crystal's state without spin lies at least 41 meV per atom above the hull, by our list of measured and predicted phases in the same method, and perhaps much more.", "The crystal's relaxation moved far from the starting structure.", "The crystal's relaxation began in space group Cm with 11 atoms in the primitive cell, and ended within 0.03 Å of the higher symmetry of space group R3m.", "The strongest bonds, judged by their lengths, form layers, and the shortest contact between those is Ba–Ba at 4.49 Å.", "The spin density's absolute value adds up to 1.51 μB per formula unit, and the moments within atomic spheres, without their signs, to 0.06. Before it's relaxed, this state lies 6.9 meV per atom below the one without spin. DFT often gives a metal weak moments that the real one lacks, so this one's may not be real.", "The Ba–Ba contact of 4.49 Å isn't counted as a bond, but is at most 5% longer than the bonds in Ba metal, so the crystal's bonding may well be three-dimensional after all."]}, "run_times": {"relaxation_and_ground_state": ["The learned potential PET-MAD, first guess at the structure, which DFT may not use (11 atoms): 15 s on 4 vCPUs (Intel Xeon).", "r²SCAN+rVV10 single point, 15 runs: from 55 s (11 atoms, 24 k-points, spin-polarised) to 28 min (11 atoms, 192 k-points, spin-polarised) on 4 vCPUs, summing to 2.4 h.", "r²SCAN+rVV10 relaxation, 3 runs (11 atoms, spin-polarised): from 94 s (72 k-points, 4 steps) to 11 min (192 k-points, 4 steps) on 16 vCPUs, summing to 17 min.", "r²SCAN+rVV10 relaxation (11 atoms, 192 k-points, 4 steps): 5 s on one H100 GPU.", "r²SCAN+rVV10 single point, 11 runs (light settings): from 12 s (11 atoms, 105 k-points) to 2.9 min (22 atoms, 60 k-points, spin-polarised) on 16 vCPUs (AMD EPYC), summing to 11 min.", "r²SCAN+rVV10 single point with band energies (11 atoms, 192 k-points, bands at 145 k-points, spin-polarised): 4.8 min on 16 vCPUs (Intel Xeon).", "Together these used 18 vCPU-hours and 5 s of an H100."]}}